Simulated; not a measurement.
{"formula": "Sr3TeS2", "space_group": "Immm", "property": "orbital make-up of the electronic states", "method": {"name": "r²SCAN+rVV10, with Löwdin's projections of the states", "program": "our DFT code", "known_error": "In our tests on 61 crystals, our DFT code and VASP agreed within 0.05 eV on a centre and 1 point on a share nine times in ten, but another choice of orbitals often changes a share by 10 to 60% of itself, and typically moves a centre by 0.1 eV, or by 0.3 for an early metal's d and 0.7 for a metal's p."}, "notes": ["Our DFT code projects the states on free atoms' orbitals, made orthogonal by Löwdin's method, and our own script averages over energy, so counts and shares are approximate.", "A shell's centre is the mean energy of the middle 80% of its filled states, over all its element's atoms, and its marks are the means around their 10% and 90% points. Its count includes its share of the bonds, so a formally empty shell has one too.", "Energies are from the valence-band top, and states are counted down to −17 eV. A shell may have gaps between its marks, so its centre is a mean and needn't be a level. Weight in a distant band can pull a mark far out, and the centre too.", "The shares of the highest filled and the lowest empty state are means over any states that are degenerate with them. Those within 0.3 eV can differ, since a flatter band nearby can outweigh that state.", "The rest of the states lies in shells that aren't named, such as most elements' outer s, or in no orbital, as between the atoms. Most metals' empty p shells aren't projected on, so their neighbours' counts and shares take in part of that weight.", "The empty d shell of Sr is projected on for the shares, and not for the counts.", "The d shell of Sr is wide enough to take in part of the neighbours' states, so its weight in the filled states can be too high.", "These states are calculated without spin–orbit coupling, which would split Te 5p.", "The remaining notes are on the crystal's structure and ground state.", "The gap in r²SCAN+rVV10 is typically 20 to 30% too narrow, by our tests.", "With spin–orbit coupling a gap in r²SCAN+rVV10 is usually too narrow, so it needn't be nearer the real one than the gap without."], "structure": {"cell": {"a": 4.384, "b": 6.296, "c": 13.246}, "sites": [["Sr", "2a", 0, 0, 0], ["Sr", "4i", 0, 0, 0.3176], ["Te", "2d", 0.5, 0, 0.5], ["S", "4j", 0.5, 0, 0.165]], "relaxed_in": "r²SCAN+rVV10", "starting_structure": "a calculated one from the Alexandria database"}, "values": {"filled_shells": {"Te 5s": {"electrons_per_atom": 1.8, "centre_eV": -9.72, "lower_mark_eV": -9.9, "upper_mark_eV": -9.6}, "Te 5p": {"electrons_per_atom": 5.5, "centre_eV": -1.27, "lower_mark_eV": -2.4, "upper_mark_eV": -0.5}, "S 3p": {"electrons_per_atom": 5.5, "centre_eV": -1.7, "lower_mark_eV": -2.5, "upper_mark_eV": -1.1}}, "shares_within_0.3_eV_of_the_valence_band_top_percent": {"Te 5p": 74, "S 3p": 15, "Sr 4d": 10, "the rest": 2}, "shares_within_0.3_eV_of_the_conduction_band_bottom_percent": {"Sr 4d": 95, "S 3p": 1, "Te 5p": 1, "the rest": 3}, "shares_of_the_highest_filled_state_percent": {"Te 5p": 74, "S 3p": 20, "Sr 4d": 4, "the rest": 1}, "shares_of_the_lowest_empty_state_percent": {"Sr 4d": 97, "the rest": 3}}, "ground_state": {"method": "r²SCAN+rVV10", "program": "our DFT code", "energy_above_hull_meV_per_atom": 55, "magnetic_order": "none"}, "run_times": {"this_property": ["Our DFT code, r²SCAN+rVV10 single point with density of states, 2 runs (6 atoms, 6×6×6 k-mesh, 13×13×13 k-mesh for the density of states): 17 to 19 s each on 16 vCPUs (AMD EPYC).", "Of these, the runs added for the analysis of the shells (methods run: r²SCAN+rVV10) used 5.1 vCPU-minutes.", "Of these, the runs added for the analysis of the band edges (methods run: r²SCAN+rVV10) used 4.5 vCPU-minutes.", "A calculation may also rest on runs that weren't added for it."]}}